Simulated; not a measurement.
{"formula": "NbPd9Sb2", "space_group": "P4/mmm", "property": "relaxed structure and formation energy", "method": {"name": "r²SCAN", "program": "dft", "known_error": "On alloys and other crystals with few anions or none in our tests, it missed measured formation enthalpies by 0.05 eV per atom and volumes by 1.5% on average. Its competing phases and elements may have used any of our builds. Put on one zero, their energies agreed within 0.13 meV per atom in nine of ten, but about one magnetic run in fifty ended in another state."}, "notes": ["A learned potential took the relaxation's first steps, and DFT finished it. No distortion of lower symmetry was looked for, except any that an order of spins or orbitals brings, so the crystal may be unstable against one.", "The values with spin–orbit coupling rest on a further run, with no atom moved. All the others leave it out.", "The hull is built from a list of measured and predicted phases of these elements, in the same method. Most of those were relaxed by a learned potential and then loosely by DFT, which in a few left the potential's cell as it was.", "In our tests the cohesive energies of 22 transition metals missed by 0.4 eV per atom on average, and a compound carries its elements' errors in proportion.", "The states at the Fermi level are averaged over about 0.1 eV.", "A label such as Pd1 counts that element's sites, in the structure's order.", "The formation energy is relative to bcc Nb, fcc Pd (ferromagnetic in r²SCAN, unlike the real metal; the moments lower that metal by about 10 meV per Pd atom) and rhombohedral Sb.", "Our list of phases has no other structure of this formula, so none was compared."], "values": {"formation_energy_eV_per_atom": -0.376, "energy_above_hull_meV_per_atom": 58, "cohesive_energy_eV_per_atom": 4.41, "band_gap_eV": 0.0, "states_at_fermi_level_per_eV_per_atom": 0.68, "unenhanced_sommerfeld_coefficient_mJ_per_K2_per_mol_of_atoms": 1.6, "density_g_per_cm3": 11.19, "volume_Å3_per_atom": 16.0, "magnetic_order": "none", "formation_energy_with_spin_orbit_eV_per_atom": -0.371, "band_gap_with_spin_orbit_eV": 0.0, "states_at_fermi_level_with_spin_orbit_per_eV_per_atom": 0.64, "dimensions_of_bonding": 3, "is_polar": false, "nearest_neighbours_Å": {"Nb–Pd": 2.74, "Pd–Pd": 2.74, "Pd–Sb": 2.81}, "neighbours": {"Nb": "12 Pd (8 at 2.74 and 4 at 2.81 Å) [cuboctahedron]", "Pd1": "8 Pd at 2.74 Å and 4 Nb at 2.81 Å [cuboctahedron]", "Pd2": "4 Sb at 2.81 Å and 8 Pd (4 at 2.81 and 4 at 2.90 Å) [cuboctahedron]", "Pd3": "4 Sb at 2.82 Å and 8 Pd (4 at 2.87 and 4 at 2.90 Å) [cuboctahedron]", "Pd4": "2 Nb at 2.74 Å, 8 Pd (2 at 2.74, 4 at 2.81 and 2 at 2.87 Å) and 2 Sb at 2.96 Å [cuboctahedron]", "Sb": "12 Pd (4 at 2.81, 4 at 2.82 and 4 at 2.96 Å) [cuboctahedron]"}, "shortest_distances_of_other_pairs_Å": {"Sb–Sb": 3.95, "Nb–Nb": 3.98}, "lowest_mixture_of_other_formulas": [{"formula": "Pd20Sb7", "space_group": "R-3", "share_of_atoms": 0.643, "formation_energy_eV_per_atom": -0.439, "structure_is_from": "the Materials Project"}, {"formula": "NbPd3", "space_group": "Pmmn", "share_of_atoms": 0.286, "formation_energy_eV_per_atom": -0.442, "structure_is_from": "the Materials Project"}, {"formula": "NbPd5", "space_group": "Cmmm", "share_of_atoms": 0.071, "formation_energy_eV_per_atom": -0.357, "structure_is_from": "Alexandria"}], "energy_above_that_mixture_meV_per_atom": 58}, "structure": {"cell": {"a": 3.98, "c": 12.124}, "sites": [["Nb", "1a", 0, 0, 0], ["Pd", "1c", 0.5, 0.5, 0], ["Pd", "2e", 0, 0.5, 0.5], ["Pd", "2h", 0.5, 0.5, 0.326], ["Pd", "4i", 0, 0.5, 0.1559], ["Sb", "2g", 0, 0, 0.3369]], "relaxed_in": "r²SCAN", "before_relaxation": {"source": "a calculated one from the Alexandria database", "space_group": "P4/mmm", "cell": {"a": 4.019, "c": 12.209}, "sites": [["Nb", "1a", 0, 0, 0], ["Pd", "1c", 0.5, 0.5, 0], ["Pd", "2e", 0, 0.5, 0.5], ["Pd", "2h", 0.5, 0.5, 0.3261], ["Pd", "4i", 0, 0.5, 0.1564], ["Sb", "2g", 0, 0, 0.3364]]}}, "notes_on_the_results": {"notes": ["No lower state came from starting with parallel or opposed spins."]}, "run_times": {"relaxation_and_ground_state": ["The learned potential PET-MAD, first guess at the structure, which DFT may not use (12 atoms): 15 s on 4 vCPUs (Intel Xeon).", "r²SCAN single point, 9 runs (12 atoms): from 13 s (243 k-points, light settings) to 29 s (486 k-points) on 4 vCPUs (Intel Xeon), summing to 3.2 min.", "r²SCAN single point, 4 runs (spin-polarised, light settings): from 11 s (12 atoms, 243 k-points) to 80 s (24 atoms, 100 k-points) on 16 vCPUs (Intel Xeon), summing to 2.0 min.", "r²SCAN relaxation (12 atoms, 196 k-points, 5 steps): 9 s on 16 vCPUs (Intel Xeon).", "r²SCAN single point with band energies (12 atoms, 256 k-points, bands at 126 k-points): 12 s on 16 vCPUs (Intel Xeon).", "r²SCAN single point with density of states (12 atoms, 150 k-points, 1,200-point k-mesh for the density of states): 10 s on 16 vCPUs (Intel Xeon).", "r²SCAN+SOC single point with density of states (12 atoms, 150 k-points, 1,200-point k-mesh for the density of states): 33 s on 16 vCPUs (Intel Xeon).", "Together these used 63 vCPU-minutes."]}}